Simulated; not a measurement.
{"step": "CHCHCHCHCCHC* → CHCHCCHC* + C2H2*", "face": "Rh(111)", "about": "Part of a network of reactions for the thermal atomic layer deposition of Rh on itself. The slab was cut from the crystal at rev-vdW-DF2's lattice (a = 3.811 Å), and is 6.6 Å thick, with its lowest 50% of atoms held. In rev-vdW-DF2's tests of this slab with Cl, CO and an adatom, a finer k-mesh than the energies' moved an energy of adsorption by up to 0.01 eV (0.6%), a wider cell (where the site was the same) by 0.04 eV (2.1%), and more held layers by 0.06 eV (3.0%), where the percentages are of those energies' mean size. The clean slab has no moment in rev-vdW-DF2, but r²SCAN+rVV10 has a magnetic state that is 3 meV an atom lower, which isn't used.", "method": "Plane-wave PAW DFT in our DFT code. rev-vdW-DF2 made the structures and vibrations, from starts that learned potentials proposed, and r²SCAN+rVV10, optB88-vdW and RPBE are single points on those structures. optB88-vdW is close kin to rev-vdW-DF2, so their agreement shows little, and RPBE has no dispersion, so it binds large fragments too weakly. A star marks what is adsorbed. Each fragment is alone in its cell on a clean face, where a film that grows is crowded and rough. Energies are electronic, with no zero-point energy unless they say so. The slab is Rh64, with its lowest 32 atoms held, in a cell of 1.01 nm² by 22.5 Å, with a dipole correction. Its k-mesh is 2×2 shifted for structures and 3×3 shifted for energies, which are extrapolated from a Gaussian smearing of 0.2 eV. Each energy had a search for lower electronic states. rev-vdW-DF2's also tested for a magnet, and the other methods have spin only where it found one. Wavenumbers are with the slab held still, so by the reduced mass the stretch of a bond to one of its atoms is too low, by up to about half where that atom is much the lighter. Reactants and products are each at their lowest found, and apart, from runs that aren't among those timed here. Atoms count as bonded within 1.22 times the sum of their covalent radii plus 0.1 Å, and hollows of different stacking aren't told apart.", "search": "The learned potential PET-MAD began 18 scans and 40 guesses with the bonds half made, and refined the lowest, which it also tried at 24 other places. Another learned potential climbed from 32 copies of the lowest tops. DFT tried 1 of the lowest paths, and a lower one may exist. Moves between sites and conformers are taken to be faster than the step. One calculator jumped between all these structures, which is the likely cause of any warning on its trajectory's energy.", "known_errors": ["Against 15 barriers of small molecules on Ru, Rh, Ir and NiAl, derived from measurements (three are those of functionals that match molecular beams, one of them RPBE), the mean absolute error was 0.41 eV (46% of the mean size) in rev-vdW-DF2, 0.50 (55%) in r²SCAN+rVV10, 0.35 (39%) in optB88-vdW and 0.16 (18%) in RPBE. On average rev-vdW-DF2 put the 7 from the gas 0.56 eV (77%) too low, the 5 splittings on the surface 0.29 eV (31%) too low and the 3 recombinations 0.28 eV (22%) too high. In rev-vdW-DF2, 29 differences between them of over 0.2 eV (0.87 on average) were 58% off, and 86% had the right sign. So rev-vdW-DF2 missed our pass mark (0.2 eV and 25%, with differences under 50% off and 85% right in sign). RPBE met it. Trends between faces are barely tested. No measured case had a halogen, a precursor or a large ligand, or was on Mo or a silicide.", "A random 162 steps were searched again on PET-MAD alone, about three times as hard and from another seed. In rev-vdW-DF2 its top was over 0.1 eV lower (about 14% of a typical barrier) in 24, and that much higher in 11. Only 10 of the lower ones were converged saddles that lead to the products, and those were at most 0.5 eV lower.", "As a test of the program alone, VASP made r²SCAN+rVV10 single points on the same structures for 1099 steps of smaller fragments without spin. Its barriers differed from our DFT code's by a mean 0.004 eV (0.6% of their mean size), and by at most 0.03."], "outcome": "The top is a saddle that was converged on DFT's forces, with a negative curvature along its mode. DFT relaxations from its two sides gave the structures before and after it. Those could stop at 0.05 eV/Å, so either may be a shelf and no true minimum.", "top_above_the_reactants_eV": {"rev-vdW-DF2": 1.16, "r²SCAN+rVV10": 1.17, "optB88-vdW": 1.23, "RPBE": 1.23, "range": "0.07 eV, 6% of their mean size (0.07 eV without RPBE)"}, "reaction_energy_eV": {"rev-vdW-DF2": 0.34, "r²SCAN+rVV10": 0.24, "optB88-vdW": 0.34, "RPBE": 0.26, "range": "0.10 eV, 34% of their mean size (0.10 eV without RPBE)", "signs": "agree"}, "rates": {"about": "By transition-state theory, at kT/h over the highest in free energy of the top and the two sides, with no tunnelling, diffusion or count of equivalent paths. Where two fragments meet, a constant is per site, and is to be multiplied by both coverages. The adsorbate's atoms vibrate harmonically on a rigid slab, with imaginary modes and those under 50 cm⁻¹ raised to that, which understates the entropy of what is loosely bound.", "°C": [200, 300, 400], "forward": {"rev-vdW-DF2_zero_point_change_to_the_top_eV": -0.07, "rev-vdW-DF2_prefactor_over_the_top_at_300_°C_per_s": "8.9e+12", "log10_rate_constant_per_s": {"rev-vdW-DF2": [1.3, 3.4, 4.9], "r²SCAN+rVV10": [1.2, 3.3, 4.8], "optB88-vdW": [0.6, 2.8, 4.3], "RPBE": [0.6, 2.8, 4.3], "range": [0.7, 0.6, 0.6], "range_without_RPBE": [0.7, 0.6, 0.6]}}, "backward": {"rev-vdW-DF2_zero_point_change_to_the_top_eV": 0.02, "rev-vdW-DF2_prefactor_over_the_top_at_300_°C_per_s": "3.3e+12", "log10_rate_constant_per_s": {"rev-vdW-DF2": [3.5, 5.0, 6.1], "r²SCAN+rVV10": [2.4, 4.1, 5.4], "optB88-vdW": [2.7, 4.4, 5.6], "RPBE": [1.9, 3.8, 5.1], "range": [1.6, 1.2, 1.0], "range_without_RPBE": [1.1, 0.9, 0.7]}}}, "in_rev-vdW-DF2": {"apart": {"CHCHCHCHCCHC*": "C to 3 Rh; C to 1 Rh (×4); C to 2 Rh (×2)", "C2H2*": "C to 2 Rh (×2)", "CHCHCCHC*": "C to 3 Rh (×2); C to 1 Rh (×2); C to 2 Rh"}, "along_the_path": {"before": {"eV_against_the_top_on_the_structures_mesh": -1.16, "parting_C7–C9_Å": 1.43, "bonded": "C to 3 Rh; C to 1 Rh (×4); C to 2 Rh (×2)"}, "top": {"eV_against_the_top_on_the_structures_mesh": 0.0, "parting_C7–C9_Å": 1.99, "bonded": "C to 3 Rh; C to 1 Rh (×2); C to 2 Rh (×4)"}, "after": {"eV_against_the_top_on_the_structures_mesh": -0.47, "parting_C7–C9_Å": 2.72, "bonded": "C to 3 Rh; C to 1 Rh (×2); C to 2 Rh (×4)"}}, "at_the_top": {"bonds_to_the_slab_Å": {"C1–Rh(s)": [1.95, 1.98, 2.08], "C2–Rh(s)": [2.19], "C4–Rh(s)": [2.02, 2.21], "C5–Rh(s)": [2.17], "C7–Rh(s)": [2.08, 2.26], "C9–Rh(s)": [2.03, 2.37], "C11–Rh(s)": [2.04, 2.06]}, "own_bonds_Å": {"C1–C2": 1.44, "C2–C4": 1.44, "C4–C5": 1.45, "C5–C7": 1.43, "C9–C11": 1.41}, "bader_charge_e": -0.86, "bader_charges_e": {"C1": -0.33, "C2": -0.05, "C4": -0.16, "C5": -0.06, "C7": -0.18, "C9": -0.17, "C11": -0.2}, "work_function_eV": {"clean": 5.43, "with_it": 4.41}, "d_band_centre_of_the_bonded_atoms_when_clean_eV": -1.77, "largest_move_of_a_slab_atom_Å": 0.2, "wavenumbers_cm-1": "485i 169 206 272 314 375 414 422 435 469 491 505 516 560 583 638 746 788 810 823 893 981 997 1108 1113 1123 1165 1185 1213 1282 1353 2989 3011 3012 3015 3028", "structure_Å": "C1 0.00 0.00 1.25; C2 -1.11 -0.32 2.11; H3 -1.02 -1.03 2.95; C4 -2.39 0.17 1.66; C5 -3.66 -0.30 2.16; H6 -3.68 -1.05 2.95; C7 -4.90 0.33 1.82; H8 -5.77 0.05 2.43; C9 -4.69 2.31 1.83; H10 -5.34 2.66 2.65; C11 -3.34 2.67 1.69; H12 -2.72 3.08 2.49; Rh(s) -1.39 -0.96 0.04; Rh(s) 1.36 -0.90 0.14; Rh(s) 0.03 1.54 0.05; Rh(s) -2.61 1.51 0.16; Rh(s) -4.12 -0.95 0.13; Rh(s) -5.42 1.45 0.14; Rh(s) -4.04 3.80 0.11"}}, "run_times": ["a search for a fragment's poses with the learned potential PET-MAD (76 atoms): 562 s on 16 vCPUs (AMD EPYC).", "a search for a step's saddles with the learned potential PET-MAD (76 atoms): 544 s on 16 vCPUs (Intel Xeon).", "rev-vdW-DF2 search for a saddle and its ends in our DFT code, with the learned potential PET-MAD choosing the steps (76 atoms): 211 s on 16 vCPUs (AMD EPYC).", "rev-vdW-DF2 relaxation of a slab in our DFT code (64 atoms): 27 s on 16 vCPUs (AMD EPYC).", "rev-vdW-DF2 single point on a slab in our DFT code, with a search for lower electronic states, 3 runs (64 to 76 atoms): 21 to 389 s each on 16 vCPUs (AMD EPYC).", "r²SCAN+rVV10 single point on a slab in our DFT code, with a search for lower electronic states, 2 runs (64 to 76 atoms): 103 to 208 s each on 16 vCPUs (AMD EPYC, Intel Xeon).", "optB88-vdW single point on a slab in our DFT code, with a search for lower electronic states, 2 runs (64 to 76 atoms): 43 to 111 s each on 16 vCPUs (AMD EPYC, Intel Xeon).", "RPBE single point on a slab in our DFT code, with a search for lower electronic states, 2 runs (64 to 76 atoms): 26 to 50 s each on 16 vCPUs (AMD EPYC).", "searches for saddles and their ends with a learned potential, and not DFT (76 atoms): 5 s on one shared H100.", "rev-vdW-DF2 force constants of an adsorbate by finite differences in our DFT code, 2 runs (76 atoms): 481 to 552 s each on 16 vCPUs (AMD EPYC)."]}